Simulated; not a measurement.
{"formula": "LaPtAgSn2", "space_group": "P4/nmm", "property": "electric field gradients and quadrupole couplings", "method": {"name": "r²SCAN", "program": "dft", "known_error": "These runs use's own PAW data, which differ from the ground state's."}, "notes": ["The gradients are for atoms at rest. Vzz is the tensor's principal value of largest size. A coupling is the size of eQVzz/h, for the isotope's tabulated quadrupole moment Q (Stone, IAEA, INDC(NDS)-0833, 2021). A site's number counts its element's sites in the structure's order.", "Spin–orbit coupling is left out, which can move the gradients at and beside Pt and Sn. In our tests it moved some heavy elements' by next to nothing, and Bi's in Bi₂Se₃ by over half.", "We haven't compared a gradient at Pt with measurement, so the known error doesn't cover it."], "caution": "Some of these results are doubtful; see the notes after them.", "structure": {"origin_choice": 2, "cell": {"a": 4.599, "c": 11.136}, "sites": [["La", "2c", 0.25, 0.25, 0.2546], ["Pt", "2c", 0.25, 0.25, 0.6226], ["Ag", "2a", 0.75, 0.25, 0], ["Sn", "2b", 0.75, 0.25, 0.5], ["Sn", "2c", 0.25, 0.25, 0.858]], "relaxed_in": "r²SCAN", "starting_structure": "a guess, made by putting other elements into another crystal's structure, and relaxing or resizing it with learned potentials"}, "values": {"sites": {"La": {"Vzz_1e21_V_per_m2": 6.77, "asymmetry": 0.0, "isotope": "139La", "quadrupole_coupling_size_MHz": 33.7, "highest_NQR_line_MHz": 7.23}, "Pt": {"Vzz_1e21_V_per_m2": -3.99, "asymmetry": 0.0, "Vzz_axis": "along c (towards a neighbouring Sn)"}, "Ag": {"Vzz_1e21_V_per_m2": -3.95, "asymmetry": 0.0}, "Sn1": {"Vzz_1e21_V_per_m2": -9.92, "asymmetry": 0.0}, "Sn2": {"Vzz_1e21_V_per_m2": 1.13, "asymmetry": 0.0}}}, "ground_state": {"method": "r²SCAN", "program": "dft", "energy_above_hull_meV_per_atom": 0, "magnetic_order": "none"}, "notes_on_the_results": {"notes": ["At Pt, a coarser mesh of k-points changes the gradient by 9%.", "By Löwdin's projections in the DFT code, Pt's d orbitals hold 9.05 electrons, and dxy + dx²−y² − (dxz + dyz)/2 − dz² is −0.05, with z along the axis of Vzz. These counts move charge from anions to cations, so they compare only between sites with like neighbours, and to about 0.03 electron. A positive imbalance makes Vzz more positive, but uneven p orbitals, which aren't counted, often outweigh it.", "The gradient at Pt is what is left of large parts that cancel.", "At La, Ag, Sn1 and Sn2, a coarser mesh of k-points may change the gradient by up to a quarter, or by 0.04 × 10²¹ V/m² where it is small."]}, "run_times": {"this_property": ["r²SCAN single point with electric field gradients (10 atoms, 1,620 k-points): 76 s on 4 vCPUs (Intel Xeon).", "r²SCAN single point with electric field gradients on a coarser k-mesh as a check (10 atoms, 784 k-points): 89 s on 4 vCPUs (Intel Xeon).", "r²SCAN single point (10 atoms, 384 k-points): 30 s on 4 vCPUs (AMD EPYC).", "Together these used 13 vCPU-minutes."]}}